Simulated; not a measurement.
{"formula": "In3AsTeSe2", "space_group": "Cm", "property": "Seebeck coefficient against doping and temperature", "of": {"carriers": "holes"}, "method": {"name": "Boltzmann equation at a constant relaxation time, on HSE06's bands with spin–orbit coupling, as our own script fitted them to its levels and r²SCAN's", "program": "The DFT code and BoltzTraP2 26.3.1", "known_error": "In our tests on 16 doped crystals with gaps under 1 eV in r²SCAN, it missed 66 measured coefficients by 20 μV/K in the median, and nine in ten by under 70."}, "notes": ["BoltzTraP2 interpolated the bands from 255 k-points that symmetry leaves distinct, and misses further points near the edges by about 1 meV.", "Each mass is that of one parabolic band with as many holes and the same conductivity or Seebeck coefficient.", "While one sign of carrier conducts, the coefficient depends on how the relaxation time changes with energy, and not on its length. The second set of values has scattering in proportion to the density of states, which in doped crystals missed measurements by more, nearly always falling short, and sometimes had the wrong sign.", "The highest power factor is sought among the dopings of 10¹⁷ to 10²¹ per cm³ that give the coefficient the carriers' own sign, and leave the Fermi level within 0.5 eV of the gap.", "Doping only moves the Fermi level in the static crystal's bands, which is crude at 10²¹ per cm³. Phonon drag and polarons are left out, and whether the crystal can be so doped or so heated isn't calculated.", "The remaining notes are on the crystal's structure and ground state.", "Without spin–orbit coupling, a narrow gap in r²SCAN+rVV10 of a compound of Sb, Te, Hg or Tl can be too wide as well as too narrow."], "caution": "Some of these results are doubtful; see the notes after them.", "values": {"net_doping_per_cm3": [1e+18, 1e+19, 1e+20, 1e+21], "seebeck_coefficient_microvolt_per_K": {"300 K": [500, 308, 147, 27], "600 K": [608, 411, 221, 56], "900 K": [648, 459, 264, 85]}, "seebeck_coefficient_with_scattering_by_density_of_states_microvolt_per_K": {"300 K": [388, 200, 67, 14], "600 K": [521, 325, 150, 34], "900 K": [381, 391, 205, 57]}, "seebeck_coefficient_by_axis_microvolt_per_K": {"best conducting": {"300 K": [501, 309, 148, 28], "600 K": [610, 413, 223, 58], "900 K": [653, 460, 264, 83]}, "second": {"300 K": [496, 304, 140, 14], "600 K": [596, 399, 208, 38], "900 K": [625, 445, 250, 76]}, "third": {"300 K": [480, 295, 169, 39], "600 K": [639, 442, 258, 100], "900 K": [612, 515, 323, 162]}}, "conductivity_over_relaxation_time_1e18_per_ohm_m_s": {"300 K": [0.055, 0.54, 4.5, 25], "600 K": [0.039, 0.38, 3.6, 23], "900 K": [0.031, 0.31, 2.9, 21]}, "conductivity_over_relaxation_time_by_axis_1e18_per_ohm_m_s": {"best conducting": {"300 K": [0.13, 1.3, 11, 62], "600 K": [0.095, 0.94, 8.7, 57], "900 K": [0.076, 0.75, 7.2, 51]}, "second": {"300 K": [0.029, 0.28, 2.3, 10], "600 K": [0.019, 0.19, 1.7, 9.0], "900 K": [0.014, 0.14, 1.3, 8.1]}, "third": {"300 K": [0.003, 0.028, 0.21, 2.1], "600 K": [0.0023, 0.022, 0.21, 2.0], "900 K": [0.0023, 0.022, 0.22, 2.2]}}, "undoped_seebeck_coefficient_microvolt_per_K": {"600 K": -611, "900 K": -432}, "undoped_seebeck_coefficient_with_scattering_by_density_of_states_microvolt_per_K": {"600 K": -911, "900 K": -599}, "undoped_seebeck_coefficient_by_axis_microvolt_per_K": {"best conducting": {"600 K": -331, "900 K": -242}, "second": {"600 K": -802, "900 K": -569}, "third": {"600 K": -929, "900 K": -631}}, "undoped_conductivity_over_relaxation_time_1e18_per_ohm_m_s": {"600 K": 9.6e-05, "900 K": 0.0063}, "undoped_conductivity_over_relaxation_time_by_axis_1e18_per_ohm_m_s": {"best conducting": {"600 K": 0.00014, "900 K": 0.0088}, "second": {"600 K": 8.8e-05, "900 K": 0.0058}, "third": {"600 K": 6.6e-05, "900 K": 0.0044}}, "undoped_carriers_of_each_sign_per_cm3": {"600 K": 410000000000000.0, "900 K": 3.1e+16}, "fermi_level_below_the_valence_band_top_eV": {"300 K": [-0.08, -0.02, 0.06, 0.23], "600 K": [-0.23, -0.11, 0.01, 0.22], "900 K": [-0.41, -0.24, -0.05, 0.21]}, "conductivity_mass_in_electron_masses": {"300 K": [0.51, 0.52, 0.63, 1.1], "600 K": [0.73, 0.73, 0.79, 1.2], "900 K": [0.92, 0.92, 0.97, 1.4]}, "seebeck_mass_in_electron_masses": {"300 K": [1.0, 1.1, 1.3, 0.88], "600 K": [1.2, 1.2, 1.2, 0.95], "900 K": [1.2, 1.2, 1.2, 0.99]}, "highest_power_factor_over_relaxation_time_1e10_W_per_m_K2_s": {"300 K": 9.7, "600 K": 19, "900 K": 24}, "doping_at_that_power_factor_per_cm3": {"300 K": 1e+20, "600 K": 2e+20, "900 K": 3e+20}, "seebeck_coefficient_at_that_power_factor_microvolt_per_K": {"300 K": 136, "600 K": 171, "900 K": 179}, "gap_of_these_bands_eV": 1.1}, "structure": {"cell": {"a": 13.888, "b": 4.24, "c": 7.481, "beta": 99.71}, "sites": [["In", "2a", 0, 0, 0], ["In", "2a", 0.2327, 0, 0.7731], ["In", "2a", 0.4925, 0, 0.5147], ["As", "2a", 0.4253, 0, 0.8196], ["Te", "2a", 0.9032, 0, 0.3054], ["Se", "2a", 0.1843, 0, 0.0843], ["Se", "2a", 0.683, 0, 0.5559]], "relaxed_in": "r²SCAN+rVV10", "starting_structure": "a calculated one, made by putting other elements into a structure from the Materials Project or the Crystallography Open Database and relaxing it with the learned potential PET-OMat"}, "ground_state": {"method": "r²SCAN+rVV10", "program": "dft", "energy_above_hull_meV_per_atom": 22, "magnetic_order": "none"}, "notes_on_the_results": {"notes": ["The bands are r²SCAN's, corrected by a fit to HSE06's own levels at 47 k-points. Near the edges the fit misses a point that is left out of it by about 3 meV, on average.", "The bands have a gap of 1.10 eV, against a gap of 0.72 eV in r²SCAN with spin–orbit coupling.", "Within 0.3 eV of their top, the valence bands have maxima at Γ (one valley).", "The undoped values hang on the gap, and the coefficient above all on the assumption that electrons and holes have the same relaxation time. At 600 and 900 K they hold only for a perfect crystal, since a real one's defects can outnumber so few carriers. At 600 K the coefficient can be tens of μV/K off, since the sums count no state over 18 kT from the Fermi level. At 300 K the gap is too wide for the sums to give them.", "The values without an axis are for grains of all orientations side by side. In so low a symmetry the axes are the conductivity's principal ones, which are found anew at each doping and temperature. It can conduct under 5% as well along the third as it does at best, so the coefficient there is of little use, and a few carriers of the other sign can set it."]}, "run_times": {"this_property": ["r²SCAN single point, 2 runs (7 atoms): 13 s (48 k-points) and 29 s (200 k-points) on 4 vCPUs (AMD EPYC).", "r²SCAN single point with band energies (7 atoms, 120 k-points, bands at 197 k-points): 18 s on 16 vCPUs (AMD EPYC).", "r²SCAN single point with band energies (7 atoms, 120 k-points, bands at 17 k-points): 28 s on 4 vCPUs (AMD EPYC).", "r²SCAN+SOC single point with band energies, 5 runs (7 atoms, 96 k-points): from 13 s (bands at 7 k-points) to 34 s (bands at 137 k-points) on 16 vCPUs, summing to 2.0 min.", "Gaussian-process model of a hybrid's correction to the bands, 3 runs: 1 to 2 s each on 4 vCPUs (AMD EPYC), summing to 5 s.", "HSE06+SOC single point with band energies, 2 runs (7 atoms, 16 k-points, light settings): 1.9 min (bands at 18 k-points) and 2.5 min (bands at 22 k-points) on 16 vCPUs.", "BoltzTraP2, band interpolation and Boltzmann transport (7 atoms, 12 bands, 255 irreducible k-points): 24 s on 4 vCPUs (AMD EPYC).", "BoltzTraP2, band interpolation and search for valleys (7 atoms, 12 bands, 255 irreducible k-points): 16 s on 4 vCPUs (AMD EPYC).", "Together these used 1.9 vCPU-hours."]}}